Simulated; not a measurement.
{"fragment": "Rh(CH3C(O)CHC(CH2)O)(acac)2", "formula": "RhC15H20O6", "abbreviations": {"acac": "acetylacetonate, C5H7O2"}, "face": "Rh(111)", "about": "Part of a network of reactions for the thermal atomic layer deposition of Rh on itself. The slab was cut from the crystal at rev-vdW-DF2's lattice (a = 3.811 Å), and is 6.6 Å thick, with its lowest 50% of atoms held. In rev-vdW-DF2's tests of this slab with Cl, CO and an adatom, a finer k-mesh than the energies' moved an energy of adsorption by up to 0.01 eV (0.6%), a wider cell (where the site was the same) by 0.04 eV (2.1%), and more held layers by 0.06 eV (3.0%), where the percentages are of those energies' mean size. The clean slab has no moment in rev-vdW-DF2, but r²SCAN+rVV10 has a magnetic state that is 3 meV an atom lower, which isn't used.", "method": "Plane-wave PAW DFT. rev-vdW-DF2 made the structures and vibrations, from starts that learned potentials proposed, and r²SCAN+rVV10, optB88-vdW and RPBE are single points on those structures. optB88-vdW is close kin to rev-vdW-DF2, so their agreement shows little, and RPBE has no dispersion, so it binds large fragments too weakly. A star marks what is adsorbed. Each fragment is alone in its cell on a clean face, where a film that grows is crowded and rough. Energies are electronic, with no zero-point energy unless they say so. The slab is Rh100, with its lowest 50 atoms held, in a cell of 1.57 nm² by 27.5 Å, with a dipole correction. Its k-mesh is 2×2 shifted for structures and 3×3 for energies, which are extrapolated from a Gaussian smearing of 0.2 eV. Each energy had a search for lower electronic states. rev-vdW-DF2's also tested for a magnet, and the other methods have spin only where it found one. Free molecules and solids were relaxed in rev-vdW-DF2 too, in cells and meshes of their own, and each method has one cutoff for them and the slab. Atoms count as bonded within 1.22 times the sum of their covalent radii plus 0.1 Å, and hollows of different stacking aren't told apart. Wavenumbers are with the slab held still, so by the reduced mass the stretch of a bond to one of its atoms is too low, by up to about half where that atom is much the lighter.", "search": "The learned potential PET-MAD relaxed 64 starts, which were made by docking it at random sites. It then tried 32 changes to the lowest. Another learned potential relaxed 96 more starts. DFT relaxed 4 of the proposed structures.", "known_errors": ["Against 9 binding energies of H, O and small molecules on Ru, Rh and Ir, derived from measurements, the mean absolute error was 0.33 eV (29% of the mean size) in rev-vdW-DF2, 0.49 (43%) in r²SCAN+rVV10, 0.33 (29%) in optB88-vdW and 0.29 (25%) in RPBE. In rev-vdW-DF2, all of them were too strong. RPBE's error is mostly that of NH₃ and two alkanes, which it binds too weakly or not at all. In rev-vdW-DF2, 7 differences between them of over 0.2 eV (0.61 on average) were 25% off, and 100% had the right sign. So rev-vdW-DF2 missed our pass mark (0.2 eV and 25%, with differences under 50% off and 85% right in sign). Trends between faces are barely tested. No measured case had a halogen, a precursor or a large ligand, or was on Mo or a compound.", "In all 26 whole reactions that were checked against tabulated enthalpies (of metal halides, carbonyls and RuO₄), all four methods put the way from the gaseous precursor to the film too far uphill, by a mean 1.6 to 1.9 eV a molecule (47% to 57% of the mean size). Their spread doesn't show this error, and how it's shared among the steps is unknown.", "A random 75 early fragments were searched again, about three times as hard and from another seed. In rev-vdW-DF2 that found a state over 0.1 eV lower (3% of a mean formation energy) in 6 of them, by at most 0.8 eV. The larger ones among them had had about 50 to 65 starts on PET-MAD, where later ones have 112."], "first_starts_that_became_something_else_on_PET-MAD": {"Rh(CH3C(O)CHC(CH3)(O)CHC(O)CHC(CH3)O)* + acac* + H*": 1, "Rh(CH3C(O)CHC(CH2)O)(acac)* + acac*": 1, "Rh(CH3C(O)CHC(CH2)O)(acac)* + CH3C(O)CHC(CH2)O* + H*": 1, "RhH(CH3C(O)CC(CH2)O)(acac)2*": 1, "others": 4}, "formation_energy_eV": {"reaction": "Rh(solid) + 15 CH4(g) + 6 H2O(g) → Rh(CH3C(O)CHC(CH2)O)(acac)2* + 26 H2(g)", "rev-vdW-DF2": 13.6, "r²SCAN+rVV10": 14.45, "optB88-vdW": 13.03, "RPBE": 21.81, "range": "8.78 eV, 56% of their mean size (1.42 eV without RPBE)", "signs": "agree"}, "in_rev-vdW-DF2": {"bonded": "Rh to 1 Rh; C to 1 Rh (×8); O to 1 Rh (×5)", "bonds_to_the_slab_Å": {"Rh1–Rh(s)": [2.53], "C2–Rh(s)": [2.13], "O6–Rh(s)": [2.29], "C7–Rh(s)": [2.2], "C19–Rh(s)": [2.2], "O20–Rh(s)": [2.34], "C21–Rh(s)": [2.13], "C23–Rh(s)": [2.29], "O28–Rh(s)": [2.07], "C33–Rh(s)": [2.28], "O34–Rh(s)": [2.04], "C35–Rh(s)": [2.14], "C37–Rh(s)": [2.3], "O42–Rh(s)": [2.06]}, "own_bonds_Å": {"C2–C5": 1.46, "Rh1–O6": 2.08, "C5–O6": 1.32, "C5–C7": 1.45, "C7–C9": 1.43, "C9–C10": 1.5, "Rh1–O14": 1.98, "C9–O14": 1.27, "C15–C19": 1.52, "Rh1–O20": 2.04, "C19–O20": 1.37, "C19–C21": 1.48, "C21–C23": 1.45, "C23–C24": 1.52, "C23–O28": 1.32, "C29–C33": 1.51, "Rh1–O34": 2.05, "C33–O34": 1.38, "C33–C35": 1.47, "C35–C37": 1.46, "C37–C38": 1.51, "C37–O42": 1.32}, "bader_charge_e": -1.34, "bader_charges_e": {"Rh1": 0.91, "C2": -0.11, "C5": 0.62, "O6": -1.03, "C7": -0.1, "C9": 0.77, "C10": 0.01, "O14": -1.07, "C15": 0.02, "C19": 0.51, "O20": -0.99, "C21": -0.1, "C23": 0.64, "C24": 0.0, "O28": -1.04, "C29": 0.01, "C33": 0.48, "O34": -0.98, "C35": -0.09, "C37": 0.65, "C38": 0.01, "O42": -1.02}, "work_function_eV": {"clean": 5.42, "with_it": 4.19}, "d_band_centre_of_the_bonded_atoms_when_clean_eV": -1.77, "largest_move_of_a_slab_atom_Å": 0.22, "wavenumbers_cm-1": "71 74 86 95 100 108 117 126 130 136 141 145 160 162 178 197 207 212 216 217 233 237 249 261 264 271 277 281 292 297 308 318 330 360 388 411 415 425 429 443 453 456 484 503 526 537 565 572 595 610 613 620 675 686 817 826 831 843 855 878 886 891 927 936 937 940 973 976 980 983 986 993 995 1001 1015 1087 1090 1145 1156 1162 1193 1210 1234 1274 1293 1314 1331 1334 1340 1341 1345 1367 1386 1390 1391 1394 1398 1400 1408 1410 1412 1417 1420 1424 1438 1483 2846 2885 2892 2901 2925 2928 2940 2973 2993 3000 3004 3008 3015 3015 3027 3036 3040 3049 3075 3082", "poses_and_their_eV_above_it_on_the_structures_mesh": [["Rh to 1 Rh; C to 1 Rh (×8); O to 1 Rh (×5)", 0.0], ["Rh to 3 Rh; C to 1 Rh (×8); O to 1 Rh (×4)", 0.1], ["Rh to 2 Rh; C to 1 Rh (×4); O to 1 Rh (×4)", 0.12], ["Rh to 1 Rh; C to 1 Rh (×4); O to 1 Rh (×4)", 0.12]], "structure_Å": "Rh1 0.00 0.00 2.40; C2 3.64 2.41 2.18; H3 4.33 1.60 2.44; H4 3.87 3.36 2.67; C5 2.24 2.02 2.23; O6 1.94 0.73 2.27; C7 1.24 3.06 2.30; H8 1.66 4.06 2.46; C9 -0.05 2.88 2.89; C10 -0.76 4.08 3.46; H11 -0.46 4.20 4.51; H12 -1.85 3.95 3.41; H13 -0.48 4.99 2.91; O14 -0.62 1.75 3.07; C15 -3.30 0.92 3.09; H16 -2.75 1.82 2.80; H17 -4.37 1.16 3.08; H18 -3.00 0.65 4.12; C19 -3.04 -0.26 2.17; O20 -1.83 -0.89 2.24; C21 -4.20 -1.19 2.13; H22 -5.12 -0.72 2.48; C23 -4.26 -2.63 2.19; C24 -5.48 -3.24 2.85; H25 -5.22 -3.45 3.91; H26 -6.36 -2.59 2.82; H27 -5.73 -4.22 2.39; O28 -3.23 -3.45 2.06; C29 -0.47 -3.47 3.29; H30 -1.43 -2.97 3.14; H31 -0.01 -3.14 4.23; H32 -0.65 -4.56 3.35; C33 0.49 -3.17 2.17; O34 0.79 -1.84 1.96; C35 1.72 -3.99 2.14; H36 1.57 -4.99 2.57; C37 3.08 -3.51 2.21; C38 4.09 -4.39 2.92; H39 4.16 -4.04 3.97; H40 5.09 -4.28 2.47; H41 3.80 -5.45 2.90; O42 3.46 -2.25 2.06; Rh(s) -0.36 0.62 -0.03; Rh(s) 3.74 2.92 0.11; Rh(s) 2.36 0.58 0.03; Rh(s) 0.99 2.97 0.12; Rh(s) -3.08 0.58 0.14; Rh(s) -1.69 -1.70 0.05; Rh(s) -4.46 -1.75 0.09; Rh(s) -3.02 -4.07 0.10; Rh(s) -0.30 -4.03 0.21; Rh(s) 1.00 -1.72 -0.06; Rh(s) 2.39 -4.14 0.11; Rh(s) 3.71 -1.76 0.08"}, "run_times": ["a search for a fragment's poses with the learned potential PET-MAD (142 atoms): 648 s on 16 vCPUs (AMD EPYC).", "relaxations with a learned potential, and not DFT (142 atoms): 37 s on one shared H100.", "rev-vdW-DF2 relaxation of a slab, 5 runs (100 to 142 atoms): 59 to 725 s each on 16 vCPUs (AMD EPYC).", "rev-vdW-DF2 single point on a slab, with a search for lower electronic states, 2 runs (100 atoms): 39 to 933 s each on 16 vCPUs (AMD EPYC).", "r²SCAN+rVV10 single point on a slab, with a search for lower electronic states, 2 runs (100 to 142 atoms): 298 to 426 s each on 16 vCPUs (AMD EPYC).", "optB88-vdW single point on a slab, with a search for lower electronic states, 2 runs (100 to 142 atoms): 86 to 126 s each on 16 vCPUs (AMD EPYC).", "RPBE single point on a slab, with a search for lower electronic states, 2 runs (100 to 142 atoms): 68 to 99 s each on 16 vCPUs (AMD EPYC).", "a run of the DFT code that needed more memory, 2 runs (142 atoms): 895 to 1,049 s each on 16 vCPUs (AMD EPYC).", "rev-vdW-DF2 single point on a slab, with a search for lower electronic states, 2 runs (142 atoms): 426 to 457 s each on 32 vCPUs (AMD EPYC).", "rev-vdW-DF2 force constants of an adsorbate by finite differences in the DFT code, 7 runs (142 atoms): 1,245 to 1,612 s each on 16 vCPUs (AMD EPYC)."]}